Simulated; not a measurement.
{"formula": "Tl2CrBr4", "space_group": "I4/mmm", "property": "Bader charges", "method": {"name": "r²SCAN+U+rVV10 (U = 1 eV on Cr), with Bader's analysis of the density", "program": "our DFT code", "known_error": "In our tests on over 100 crystals, our DFT code's and VASP's mean charges of an element differed by 0.01 e in the median, and by about 0.3 e at most, in perchlorates, where our DFT code's match a calculation with all the electrons."}, "notes": ["A Bader charge is not an oxidation state: in a salt it's usually smaller, and in an alloy it also counts how the atoms share the space.", "Our own script averages the atoms' charges, and gives any maximum of the density on a bond between two like atoms of a non-metal or metalloid to those atoms.", "Electrons between the atoms, as in an electride, count as an atom's unless the density has a maximum there.", "The values leave out spin–orbit coupling.", "The remaining notes are on the crystal's structure and ground state.", "r²SCAN+U+rVV10 can choose the wrong magnetic order, or give one to a crystal that really has none."], "caution": "The crystal's structure or ground state is in some doubt; see the notes after the results.", "values": {"mean_charges_e": {"Tl": 0.73, "Cr": 1.25, "Br": -0.68}, "mean_basin_volumes_Å3": {"Tl": 33.0, "Cr": 11.6, "Br": 34.8}}, "structure": {"cell": {"a": 5.227, "c": 16.082}, "sites": [["Tl", "4e", 0, 0, 0.3621], ["Cr", "2a", 0, 0, 0], ["Br", "4c", 0, 0.5, 0], ["Br", "4e", 0, 0, 0.1608]], "relaxed_in": "r²SCAN+U+rVV10 (U = 1 eV on Cr)", "starting_structure": "a calculated one from the Alexandria database"}, "ground_state": {"method": "r²SCAN+U+rVV10", "program": "our DFT code", "energy_above_hull_meV_per_atom": 36, "magnetic_order": "ferromagnetic", "kind_of_order_is_decided_in_this_method": false}, "notes_on_the_results": {"notes": ["The remaining notes are on the crystal's structure and ground state.", "The magnetic order is undecided, since the lowest states are too close to rank with confidence.", "The Cr ions lie on a symmetry axis and, by a rough count from the net moment, may have their d level partly filled, and no run started from a Jahn–Teller distortion that alternates from ion to ion. So r²SCAN+U+rVV10 could have missed a gap that needs such a distortion, or an order of the orbitals or charges.", "The crystal comes out as a metal with its U, which suits insulators: a U favours moments, and an order of charges or orbitals that would open a gap can be missed."]}, "run_times": {"this_property": ["Our DFT code, r²SCAN+U+rVV10 single point with Bader charges (7 atoms, 392 k-points, spin-polarised): 22 s on 16 vCPUs (Intel Xeon)."]}}